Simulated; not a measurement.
{"formula": "Zn2GeO4", "space_group": "R-3", "property": "relaxed structure and ground state", "method": {"name": "HSEsol", "program": "dft", "in_general": "The crystal is relaxed with density functional theory in a plane-wave PAW code, using HSEsol, a hybrid of PBEsol with a quarter of exact exchange at short range, with spin. DFT starts from a learned potential's guess (PET-MAD or PET-OMat) where that lies near the starting structure, and from the starting structure too where the guess goes far. A few collinear magnetic orders are tried wherever a moment survives, and the relaxation keeps the starting symmetry unless such an order lowers it. All this is at 0 K, for perfectly ordered crystals, without zero-point energy, spin–orbit coupling, a Hubbard U or long-range dispersion forces. Here r²SCAN relaxes each crystal first and searches its magnetic orders. HSEsol then relaxes it again on a coarser k-mesh, and its energy is corrected to the usual mesh by the change that r²SCAN shows between the two. In HSE06, where we tested it, that leaves an error of about 2 meV per atom in an insulator, and up to 20 in a metal. Where both functionals give a crystal no moments and a gap of over 0.15 eV, and r²SCAN shows that the coarser mesh displaces its structure, that is corrected in the same way.", "caveats": ["HSEsol keeps HSE06's screening length, which HSE06's authors chose partly by its agreement with 13 solids' measured band gaps, and this crystal may have been among them."]}, "values": {"volume_Å3_per_atom": 13.03, "density_g_per_cm3": 4.87, "formation_energy_eV_per_atom": -1.723, "band_gap_eV": 4.07, "least_direct_gap_eV": 4.07, "magnetic_order": "none"}, "structure": {"cell": {"a": 14.162, "c": 9.454}, "sites": [["Zn", "18f", 0.0211, 0.2115, 0.0843], ["Zn", "18f", 0.0241, 0.2151, 0.4171], ["Ge", "18f", 0.0195, 0.2142, 0.7498], ["O", "18f", 0.0026, 0.3277, 0.7485], ["O", "18f", 0.084, 0.2088, 0.9036], ["O", "18f", 0.0874, 0.2105, 0.5977], ["O", "18f", 0.1014, 0.214, 0.25]], "relaxed_in": "HSEsol", "starting_structure": "a measured one from the Crystallography Open Database", "before_relaxation": {"space_group": "R-3", "cell": {"a": 14.27, "c": 9.581}, "sites": [["Zn", "18f", 0.021, 0.215, 0.083], ["Zn", "18f", 0.021, 0.215, 0.417], ["Ge", "18f", 0.021, 0.215, 0.75], ["O", "18f", 0.001, 0.329, 0.75], ["O", "18f", 0.091, 0.221, 0.904], ["O", "18f", 0.091, 0.222, 0.597], ["O", "18f", 0.109, 0.223, 0.25]]}}, "measured": ["Measured at an unlisted temperature: a = 14.270 Å and c = 9.581 Å (Soviet Physics Crystallography 15, 387, 1970; COD 9014631). The relaxed volume is 2.8% smaller. In the measured cell, the relaxed fractional coordinates put every atom within 0.16 Å of its measured place."], "notes_on_the_results": {"notes": ["Relaxed Zn₂GeO₄: space group R-3, 42 atoms in the primitive cell, 13.03 Å³ per atom, 4.87 g/cm³", "Neighbours: Zn1 and Zn2 have 4 O at 1.93 to 1.97 Å [ZnO₄ tetrahedron, angles 103 to 116°]. Ge has 4 O (2 at 1.74 and 2 at 1.75 Å) [GeO₄ tetrahedron, angles 105 to 112°]. O1, O2, O3 and O4 have 1 Ge at 1.74 to 1.75 Å and 2 Zn at 1.93 to 1.97 Å. The shortest Zn–Zn distance is 3.15 Å and Zn–Ge 3.15 Å.", "DFT ends in this structure both from the starting structure and from a learned potential's guess. Those two relaxations were in r²SCAN, from whose result HSEsol went on.", "Formation energy: −1.723 eV per atom, from hcp Zn (space group P6_3/mmc), Ge (space group Fd-3m) and O₂ molecules.", "Magnetism: no moments.", "r²SCAN had relaxed the crystal to 13.28 Å³ per atom.", "Band gap (HSEsol): 4.07 eV, direct, at Γ. On this structure r²SCAN's gap is 2.83 eV, and direct."]}, "run_times": {"this_calculation": ["The learned potential PET-MAD, first guess at the structure, which DFT may not use (42 atoms): 16 s on 4 vCPUs (AMD EPYC).", "r²SCAN single point, 4 runs (42 atoms): from 11 s (3×3×3 k-mesh, spin-polarised) to 16 s (80 k-points) on 16 vCPUs (AMD EPYC), summing to 53 s.", "r²SCAN single point (42 atoms, 3×3×3 k-mesh): 12 s on 4 vCPUs (AMD EPYC).", "r²SCAN relaxation, 2 runs (42 atoms, 3×3×3 k-mesh): 10 s (5 steps) and 12 s (4 steps) on 16 vCPUs (AMD EPYC).", "HSEsol relaxation (42 atoms, 3×3×3 k-mesh, 4 steps): 9.8 min on 32 vCPUs (Intel Xeon).", "r²SCAN single point with band energies, 2 runs (42 atoms, 3×3×3 k-mesh): 6 s (bands at 3 k-points) and 36 s (bands at 47 k-points) on 16 vCPUs (AMD EPYC).", "HSEsol single point (42 atoms, 3×3×3 k-mesh): 2.1 min on 16 vCPUs (AMD EPYC).", "Together these used 6.4 vCPU-hours."]}}